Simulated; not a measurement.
{"formula": "BiAs3Se6", "space_group": "P2_1/m", "property": "infrared spectrum", "method": {"name": "r²SCAN+rVV10, from the harmonic vibrations at Γ and the Born charges, with the response to a field in r²SCAN", "program": "dft", "known_error": "In our tests of r²SCAN on 200 measured infrared and Raman lines of 41 crystals, half of the frequencies were within 1.6% and nine in ten within 7%, soft ones worst, but no intensity was compared with a measurement."}, "notes": ["By symmetry, the optical modes are 20Ag + 10Bg, seen in Raman spectra alone; and 9Au + 18Bu, seen in infrared spectra alone.", "Only a few kinds of bond are examined in naming a mode's motion, so it may also stretch others.", "The lines are at their harmonic, transverse frequencies. Stability away from Γ wasn't calculated. Intensities are areas, averaged over directions and for a mole of the formula as it's written. A relative one has the largest as 100, and is null where symmetry forbids the line. Brackets give the direction of the field that is absorbed. Only the main shares of the kinetic energy are given.", "The values leave out spin–orbit coupling.", "The remaining notes are on the crystal's structure and ground state.", "With spin–orbit coupling a gap in r²SCAN+rVV10 is usually too narrow, so it needn't be nearer the real one than the gap without."], "caution": "Some of these results are doubtful; see the notes after them.", "values": {"infrared_active_lines": 27, "strongest_line_cm-1": 92, "its_intensity_km_per_mol": 1114, "total_intensity_km_per_mol": 5197, "highest_polar_longitudinal_frequency_cm-1": 259, "lines": [{"frequency_cm-1": 19, "symmetry": "Bu (⊥ b)", "relative_intensity": 4, "raman_active": false, "kinetic_energy": "Se 49%, Bi 28%, As 22%"}, {"frequency_cm-1": 26, "symmetry": "Au (∥ b)", "relative_intensity": 2, "raman_active": false, "kinetic_energy": "Se 51%, As 39%"}, {"frequency_cm-1": 35, "symmetry": "Ag", "relative_intensity": null, "raman_active": true, "kinetic_energy": "Bi 44%, Se 37%, As 19%"}, {"frequency_cm-1": 38, "symmetry": "Ag", "relative_intensity": null, "raman_active": true, "kinetic_energy": "Se 43%, Bi 33%, As 23%"}, {"frequency_cm-1": 39, "symmetry": "Bu (⊥ b)", "relative_intensity": 9, "raman_active": false, "kinetic_energy": "Se 60%, As 25%"}, {"frequency_cm-1": 41, "symmetry": "Bg", "relative_intensity": null, "raman_active": true, "kinetic_energy": "Bi 45%, Se 37%, As 18%"}, {"frequency_cm-1": 50, "symmetry": "Bu (⊥ b)", "relative_intensity": 37, "raman_active": false, "kinetic_energy": "Se 50%, Bi 28%, As 23%"}, {"frequency_cm-1": 55, "symmetry": "Bg", "relative_intensity": null, "raman_active": true, "kinetic_energy": "Se 43%, Bi 33%, As 24%"}, {"frequency_cm-1": 55, "symmetry": "Bu (⊥ b)", "relative_intensity": 0, "raman_active": false, "kinetic_energy": "Se 46%, As 29%, Bi 25%"}, {"frequency_cm-1": 56, "symmetry": "Au (∥ b)", "relative_intensity": 2, "raman_active": false, "kinetic_energy": "Bi 47%, Se 31%, As 22%"}, {"frequency_cm-1": 59, "symmetry": "Bg", "relative_intensity": null, "raman_active": true, "kinetic_energy": "As 56%, Se 43%", "motion": "stretches As–Se"}, {"frequency_cm-1": 63, "symmetry": "Ag", "relative_intensity": null, "raman_active": true, "kinetic_energy": "Se 62%, As 26%"}, {"frequency_cm-1": 63, "symmetry": "Bg", "relative_intensity": null, "raman_active": true, "kinetic_energy": "As 64%, Se 30%"}, {"frequency_cm-1": 65, "symmetry": "Au (∥ b)", "relative_intensity": 37, "raman_active": false, "kinetic_energy": "As 77%, Se 21%", "motion": "stretches As–Se"}, {"frequency_cm-1": 68, "symmetry": "Ag", "relative_intensity": null, "raman_active": true, "kinetic_energy": "Se 63%, As 32%"}, {"frequency_cm-1": 72, "symmetry": "Bu (⊥ b)", "relative_intensity": 31, "raman_active": false, "kinetic_energy": "Se 60%, As 24%, Bi 17%"}, {"frequency_cm-1": 78, "symmetry": "Au (∥ b)", "relative_intensity": 52, "raman_active": false, "kinetic_energy": "Se 78%, As 22%", "motion": "stretches As–Se"}, {"frequency_cm-1": 79, "symmetry": "Ag", "relative_intensity": null, "raman_active": true, "kinetic_energy": "Se 48%, Bi 31%, As 21%"}, {"frequency_cm-1": 84, "symmetry": "Ag", "relative_intensity": null, "raman_active": true, "kinetic_energy": "Se 59%, As 39%"}, {"frequency_cm-1": 91, "symmetry": "Bg", "relative_intensity": null, "raman_active": true, "kinetic_energy": "As 68%, Se 32%"}, {"frequency_cm-1": 92, "symmetry": "Au (∥ b)", "relative_intensity": 100, "raman_active": false, "kinetic_energy": "As 55%, Se 41%", "motion": "stretches As–Se"}, {"frequency_cm-1": 95, "symmetry": "Ag", "relative_intensity": null, "raman_active": true, "kinetic_energy": "Se 56%, As 26%, Bi 19%"}, {"frequency_cm-1": 101, "symmetry": "Bu (⊥ b)", "relative_intensity": 5, "raman_active": false, "kinetic_energy": "Se 64%, As 34%"}, {"frequency_cm-1": 102, "symmetry": "Ag", "relative_intensity": null, "raman_active": true, "kinetic_energy": "Se 55%, As 42%", "motion": "stretches As–Se"}, {"frequency_cm-1": 108, "symmetry": "Bg", "relative_intensity": null, "raman_active": true, "kinetic_energy": "Se 98%"}, {"frequency_cm-1": 108, "symmetry": "Bu (⊥ b)", "relative_intensity": 10, "raman_active": false, "kinetic_energy": "Se 79%, As 19%"}, {"frequency_cm-1": 109, "symmetry": "Ag", "relative_intensity": null, "raman_active": true, "kinetic_energy": "Se 48%, As 33%, Bi 19%"}, {"frequency_cm-1": 122, "symmetry": "Bu (⊥ b)", "relative_intensity": 47, "raman_active": false, "kinetic_energy": "Se 71%, As 25%"}, {"frequency_cm-1": 123, "symmetry": "Au (∥ b)", "relative_intensity": 10, "raman_active": false, "kinetic_energy": "Se 83%", "motion": "stretches As–Se"}, {"frequency_cm-1": 124, "symmetry": "Ag", "relative_intensity": null, "raman_active": true, "kinetic_energy": "Se 85%"}, {"frequency_cm-1": 126, "symmetry": "Au (∥ b)", "relative_intensity": 45, "raman_active": false, "kinetic_energy": "Se 75%, As 23%", "motion": "stretches As–Se"}, {"frequency_cm-1": 131, "symmetry": "Bg", "relative_intensity": null, "raman_active": true, "kinetic_energy": "Se 62%, As 35%", "motion": "stretches As–Se"}, {"frequency_cm-1": 131, "symmetry": "Ag", "relative_intensity": null, "raman_active": true, "kinetic_energy": "Se 71%, As 28%"}, {"frequency_cm-1": 137, "symmetry": "Bu (⊥ b)", "relative_intensity": 14, "raman_active": false, "kinetic_energy": "Se 84%"}, {"frequency_cm-1": 140, "symmetry": "Bu (⊥ b)", "relative_intensity": 9, "raman_active": false, "kinetic_energy": "Se 95%"}, {"frequency_cm-1": 140, "symmetry": "Au (∥ b)", "relative_intensity": 2, "raman_active": false, "kinetic_energy": "Se 90%", "motion": "stretches As–Se"}, {"frequency_cm-1": 142, "symmetry": "Bg", "relative_intensity": null, "raman_active": true, "kinetic_energy": "Se 76%, As 23%", "motion": "stretches As–Se"}, {"frequency_cm-1": 144, "symmetry": "Bg", "relative_intensity": null, "raman_active": true, "kinetic_energy": "Se 99%"}, {"frequency_cm-1": 145, "symmetry": "Bu (⊥ b)", "relative_intensity": 1, "raman_active": false, "kinetic_energy": "Se 83%, As 15%"}, {"frequency_cm-1": 152, "symmetry": "Au (∥ b)", "relative_intensity": 1, "raman_active": false, "kinetic_energy": "Se 78%"}, {"frequency_cm-1": 152, "symmetry": "Ag", "relative_intensity": null, "raman_active": true, "kinetic_energy": "Se 97%"}, {"frequency_cm-1": 154, "symmetry": "Bg", "relative_intensity": null, "raman_active": true, "kinetic_energy": "Se 82%"}, {"frequency_cm-1": 157, "symmetry": "Ag", "relative_intensity": null, "raman_active": true, "kinetic_energy": "Se 93%"}, {"frequency_cm-1": 169, "symmetry": "Ag", "relative_intensity": null, "raman_active": true, "kinetic_energy": "Se 81%"}, {"frequency_cm-1": 175, "symmetry": "Bu (⊥ b)", "relative_intensity": 18, "raman_active": false, "kinetic_energy": "Se 82%"}, {"frequency_cm-1": 175, "symmetry": "Ag", "relative_intensity": null, "raman_active": true, "kinetic_energy": "Se 90%"}, {"frequency_cm-1": 191, "symmetry": "Bu (⊥ b)", "relative_intensity": 3, "raman_active": false, "kinetic_energy": "Se 62%, As 27%", "motion": "stretches As–Se"}, {"frequency_cm-1": 209, "symmetry": "Bu (⊥ b)", "relative_intensity": 2, "raman_active": false, "kinetic_energy": "As 60%, Se 40%", "motion": "stretches As–Se"}, {"frequency_cm-1": 210, "symmetry": "Ag", "relative_intensity": null, "raman_active": true, "kinetic_energy": "As 60%, Se 40%", "motion": "stretches As–Se"}, {"frequency_cm-1": 215, "symmetry": "Bu (⊥ b)", "relative_intensity": 8, "raman_active": false, "kinetic_energy": "As 54%, Se 43%", "motion": "stretches As–Se"}, {"frequency_cm-1": 219, "symmetry": "Ag", "relative_intensity": null, "raman_active": true, "kinetic_energy": "As 54%, Se 45%", "motion": "stretches As–Se"}, {"frequency_cm-1": 233, "symmetry": "Bu (⊥ b)", "relative_intensity": 2, "raman_active": false, "kinetic_energy": "As 56%, Se 44%", "motion": "stretches As–Se"}, {"frequency_cm-1": 234, "symmetry": "Ag", "relative_intensity": null, "raman_active": true, "kinetic_energy": "As 56%, Se 43%", "motion": "stretches As–Se"}, {"frequency_cm-1": 244, "symmetry": "Bu (⊥ b)", "relative_intensity": 11, "raman_active": false, "kinetic_energy": "As 60%, Se 40%", "motion": "stretches As–Se"}, {"frequency_cm-1": 244, "symmetry": "Ag", "relative_intensity": null, "raman_active": true, "kinetic_energy": "As 58%, Se 42%", "motion": "stretches As–Se"}, {"frequency_cm-1": 247, "symmetry": "Ag", "relative_intensity": null, "raman_active": true, "kinetic_energy": "As 57%, Se 42%", "motion": "stretches As–Se"}, {"frequency_cm-1": 257, "symmetry": "Bu (⊥ b)", "relative_intensity": 3, "raman_active": false, "kinetic_energy": "As 54%, Se 45%", "motion": "stretches As–Se"}]}, "structure": {"cell": {"a": 11.719, "b": 3.839, "c": 12.047, "beta": 108.46}, "sites": [["Bi", "2e", 0.1729, 0.25, 0.5016], ["As", "2e", 0.3637, 0.25, 0.9472], ["As", "2e", 0.5997, 0.25, 0.6326], ["As", "2e", 0.9162, 0.25, 0.1572], ["Se", "2e", 0.1398, 0.25, 0.9868], ["Se", "2e", 0.2478, 0.25, 0.2969], ["Se", "2e", 0.5604, 0.25, 0.8958], ["Se", "2e", 0.6031, 0.25, 0.4345], ["Se", "2e", 0.7398, 0.25, 0.2204], ["Se", "2e", 0.9836, 0.25, 0.6299]], "relaxed_in": "r²SCAN+rVV10", "starting_structure": "a calculated one from the Alexandria database"}, "ground_state": {"method": "r²SCAN+rVV10", "program": "dft", "energy_above_hull_meV_per_atom": 34, "magnetic_order": "none"}, "notes_on_the_results": {"notes": ["The Born charges, as means over directions and each element's atoms, are 5.88 for Bi, 3.90 for As and −2.93 for Se. A line's dipole needn't follow from the mean Born charges, since their principal values run from 3.27 to 8.49 for Bi, from 1.12 to 7.07 for As and from −4.90 to −0.49 for Se.", "The lowest vibration at Γ, at 19 cm⁻¹, is too near zero to tell whether the crystal would distort.", "The remaining notes are on the crystal's structure and ground state.", "The ground state's band edges weren't searched for again with spin–orbit coupling, so its gap with that may be too wide.", "Spin–orbit coupling narrows the gap in r²SCAN+rVV10 little, if at all. In our tests on such compounds of Pb, Bi or Po, that gap was typically 20 to 30% narrower than HSE06's, which may itself be too wide."]}, "run_times": {"this_property": ["r²SCAN+rVV10 finite-difference Γ-point phonons with their ground state, 2 runs (20 atoms): 6.3 min (48 k-points) and 21 min (168 k-points) on 16 vCPUs (AMD EPYC).", "r²SCAN DFPT permittivity and Born charges with their ground state (20 atoms, 48 k-points, 144-point k-mesh for the density and further k-points of its own for the field's response): 8.1 min on 16 vCPUs (AMD EPYC).", "Together these used 9.5 vCPU-hours."]}}